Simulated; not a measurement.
{"formula": "Cs5PmO4", "space_group": "Pmmn", "property": "relaxed structure and formation energy", "method": {"name": "r²SCAN+rVV10", "program": "our DFT code"}, "notes": ["A learned potential took the relaxation's first steps, and DFT finished it. No distortion of lower symmetry was looked for, except any that an order of spins or orbitals brings, so the crystal may be unstable against one.", "The hull is built from a list of measured and predicted phases of these elements, in the same method. Most of those were relaxed by a learned potential and then loosely by DFT, which in a few left the potential's cell as it was.", "The density takes Pm's mass number as 145.", "A label such as Cs1 counts that element's sites, in the structure's order.", "The formation energy is relative to bcc Cs, double hcp Pm and O₂ molecules.", "Pm is calculated as trivalent, with its 4f electrons held in the core, so their moment and levels are left out. Its PAW file is pslibrary's, regenerated with an added f projector that was set by agreement with VASP.", "Holding 4f in the core leaves false steps in formation energy from one lanthanide to the next. In our tests against measurement, and relative to La₂O₃, the sesquioxides in plain r²SCAN are bound too weakly by 0.4 eV for each Pr, 0.25 for Nd and 0.1 for Sm, and too strongly by up to 0.1 for Tb to Er and 0.2 for Tm. Gd's and Lu's, with 4f in the valence, are 0.15 and 0.2 too weak on that scale. The steps are smaller in alloys. The energy above the hull mostly cancels these steps. A frozen 4f shell overstates the lanthanides' contraction. In our r²SCAN tests against measured cells, insulators' volumes were typically 2% too large with Pr or Nd and 1 to 2% too small with Dy to Tm, against 0.5% too large with Y, La or Lu.", "Promethium has no stable isotope, so this crystal is radioactive.", "The gap in r²SCAN+rVV10 is typically 20 to 30% too narrow, by our tests."], "structure": {"origin_choice": 2, "cell": {"a": 8.492, "b": 9.791, "c": 6.918}, "sites": [["Cs", "2a", 0.25, 0.25, 0.1607], ["Cs", "8g", 0.0128, 0.5634, 0.2584], ["Pm", "2b", 0.25, 0.75, 0.7814], ["O", "4e", 0.25, 0.5574, 0.9588], ["O", "4f", 0.5264, 0.25, 0.3894]], "relaxed_in": "r²SCAN+rVV10", "before_relaxation": {"source": "a calculated one from the Alexandria database", "space_group": "Pmmn", "origin_choice": 2, "cell": {"a": 8.656, "b": 10.079, "c": 7.031}, "sites": [["Cs", "2a", 0.25, 0.25, 0.1793], ["Cs", "8g", 0.0114, 0.564, 0.2554], ["Pm", "2b", 0.25, 0.75, 0.7796], ["O", "4e", 0.25, 0.5611, 0.9554], ["O", "4f", 0.5298, 0.25, 0.3907]]}}, "values": {"formation_energy_eV_per_atom": -1.82, "energy_above_hull_meV_per_atom": 42, "band_gap_eV": 1.93, "gap_is_direct": true, "least_direct_gap_eV": 1.93, "density_g_per_cm3": 5.04, "volume_Å3_per_atom": 28.76, "magnetic_order_without_4f_moments": "none", "dimensions_of_bonding": 3, "is_polar": false, "nearest_neighbours_Å": {"Pm–O": 2.24, "Cs–O": 2.83}, "neighbours": {"Cs1": "4 O (2 at 2.83 and 2 at 3.32 Å, the nearest two 112° apart) [CsO₄, with angles of 104, 112 and 130°]", "Cs2": "4 O at 2.89 to 3.22 Å [CsO₄, with angles of 71 to 133°]", "Pm": "4 O (2 at 2.24 and 2 at 2.25 Å) [PmO₄ tetrahedron, angles 107 to 116°]", "O1": "1 Pm at 2.25 Å and 5 Cs (2 at 2.89, 2 at 2.94 and 1 at 3.32 Å)", "O2": "1 Pm at 2.24 Å and 5 Cs (1 at 2.83, 2 at 3.05 and 2 at 3.22 Å)"}, "shortest_distances_of_other_pairs_Å": {"Cs–Cs": 3.57, "Cs–Pm": 3.8}, "lowest_mixture_of_other_formulas": [{"formula": "Cs2O", "space_group": "R-3m", "share_of_atoms": 0.6, "formation_energy_eV_per_atom": -1.195, "structure_is_from": "the Materials Project"}, {"formula": "CsPmO2", "space_group": "P6_3/mmc", "share_of_atoms": 0.4, "formation_energy_eV_per_atom": -2.863, "structure_is_by_analogy": true}], "energy_above_that_mixture_meV_per_atom": 42}, "notes_on_the_results": {"notes": ["Another structure of this formula, one built by analogy with a form of Cs₅YO₄, in space group P2_1/c, lies 20 meV per atom below the crystal. That structure has a formation energy of −1.841 eV per atom and 27.8 Å³ per atom, and is listed with 40 atoms in its primitive cell. On its own mesh of k-points, that structure's gap is 2.6 eV in r²SCAN+rVV10.", "No moments survive from a start with parallel spins.", "The band gap is direct, at Γ."], "on_the_method": {"known_error": "On compounds with a large volume per atom in our tests, it missed measured formation enthalpies by 0.06 eV per atom and volumes by 1.7% on average. Its competing phases and elements may have used any of our builds. Put on one zero, their energies agreed within 0.13 meV per atom in nine of ten, but about one magnetic run in fifty ended in another state."}}, "run_times": {"relaxation_and_ground_state": ["The learned potential PET-OMat, first guess at the structure, which DFT may not use (20 atoms): 13 s on 4 vCPUs (AMD EPYC).", "Our DFT code, r²SCAN+rVV10 single point (20 atoms, 16 k-points, spin-polarised): 76 s on 4 vCPUs (Intel Xeon).", "Our DFT code, r²SCAN+rVV10 single point (20 atoms, 72 k-points): 6 s on 16 vCPUs (AMD EPYC).", "Our DFT code, r²SCAN+rVV10 relaxation (20 atoms, 16 k-points, 6 steps): 24 s on 16 vCPUs (Intel Xeon).", "Our DFT code, r²SCAN+rVV10 single point with band energies (20 atoms, 24 k-points, bands at 42 k-points): 16 s on 16 vCPUs (Intel Xeon).", "Our DFT code, r²SCAN+rVV10 single point with band energies (20 atoms, 24 k-points, bands at 4 k-points): 10 s on 4 vCPUs (AMD EPYC).", "Together these used 19 vCPU-minutes."]}}